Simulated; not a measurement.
{"formula": "Tl4InF5", "space_group": "I4", "property": "relaxed structure and formation energy", "method": {"name": "r²SCAN", "program": "our DFT code", "known_error": "On oxides and halides in our tests, it missed measured formation enthalpies by 0.07 eV per atom and volumes by 1% on average. Its competing phases and elements may have used any of our builds. Put on one zero, their energies agreed within 0.13 meV per atom in nine of ten, but about one magnetic run in fifty ended in another state."}, "notes": ["The values with spin–orbit coupling rest on a further run, with no atom moved. All the others leave it out. In our tests on six compounds, our DFT code and VASP differed by 0.01 eV per atom on average in the coupling's effect on the formation energy.", "The hull is built from a list of measured and predicted phases of these elements, in the same method. Most of those were relaxed by a learned potential and then loosely by DFT, which in a few left the potential's cell as it was.", "Without spin–orbit coupling, which lowers free atoms of Tl, Pb, Bi and Po, the cohesive energy is too high.", "A label such as F1 counts that element's sites, in the structure's order.", "The formation energy is relative to hcp Tl, tetragonal In and F₂ molecules.", "Our list of phases has no other structure of this formula, so none was compared.", "Without spin–orbit coupling, the gap in r²SCAN of a halide of Tl or Pb is typically about 10% too narrow.", "With spin–orbit coupling a gap in r²SCAN is usually too narrow, so it needn't be nearer the real one than the gap without."], "caution": "Some of these results are doubtful; see the notes after them.", "structure": {"cell": {"a": 8.508, "c": 5.67}, "sites": [["Tl", "8c", 0.0809, 0.2919, 0], ["In", "2a", 0, 0, 0.5546], ["F", "2a", 0, 0, 0.1736], ["F", "8c", 0.1231, 0.2431, 0.4503]], "relaxed_in": "r²SCAN", "before_relaxation": {"source": "a calculated one from the Alexandria database", "space_group": "I4", "cell": {"a": 8.633, "c": 5.969}, "sites": [["Tl", "8c", 0.0973, 0.2923, 0], ["In", "2a", 0, 0, 0.5371], ["F", "2a", 0, 0, 0.167], ["F", "8c", 0.0952, 0.2829, 0.4486]]}}, "values": {"formation_energy_eV_per_atom": -1.84, "energy_above_hull_meV_per_atom": 83, "cohesive_energy_eV_per_atom": 3.35, "band_gap_eV": 1.36, "gap_is_direct": false, "least_direct_gap_eV": 1.91, "density_g_per_cm3": 8.31, "volume_Å3_per_atom": 20.52, "magnetic_order": "none", "formation_energy_with_spin_orbit_eV_per_atom": -1.772, "band_gap_with_spin_orbit_eV": 1.15, "least_direct_gap_with_spin_orbit_eV": 1.73, "dimensions_of_bonding": 3, "is_polar": true, "nearest_neighbours_Å": {"In–F": 2.16, "Tl–F": 2.55}, "neighbours": {"Tl": "4 F at 2.55 to 2.98 Å [TlF₄, with angles of 63 to 166°; 2 more F at 3.16 to 3.20 Å]", "In": "5 F (1 at 2.16 and 4 at 2.39 Å)", "F1": "1 In at 2.16 Å and 4 Tl at 2.76 Å", "F2": "1 In at 2.39 Å and 3 Tl (1 at 2.55, 1 at 2.61 and 1 at 2.98 Å)"}, "shortest_distances_of_other_pairs_Å": {"Tl–In": 3.61, "Tl–Tl": 3.64}, "lowest_mixture_of_other_formulas": [{"formula": "Tl2InF5", "space_group": "C2/c", "share_of_atoms": 0.8, "formation_energy_eV_per_atom": -2.404, "structure_is_by_analogy": true}, {"formula": "Tl", "share_of_atoms": 0.2}], "energy_above_that_mixture_meV_per_atom": 83}, "notes_on_the_results": {"notes": ["DFT reaches this structure both by itself and after a learned potential has taken the relaxation's first steps. No distortion of lower symmetry was looked for, except any that an order of spins or orbitals brings, so the crystal may be unstable against one.", "The crystal's relaxation moved far from the starting structure.", "Through its 4 F, Tl shares edges with 2 Tl and 1 In, and corners with 5 Tl (Tl–F–Tl 88 to 138°) and 2 In. Through its 5 F, In shares edges with 4 Tl, and corners with 8 Tl.", "No moments survive from a start with parallel spins.", "The band gap is indirect, from the zone-boundary point k = (0.5, 0.5, 0) to a point near k = (0.18, 0.37, 0.55). The least direct gap lies at a point near k = (0.5, 0.18, 0.35). Here k is in the reciprocal axes of the conventional cell."]}, "run_times": {"relaxation_and_ground_state": ["The learned potential PET-MAD, first guess at the structure, which DFT may not use (10 atoms): 14 s on 4 vCPUs (AMD EPYC).", "Our DFT code, r²SCAN single point, 3 runs (10 atoms): from 6 s to 10 s (both of those: 45 k-points, spin-polarised) on 4 vCPUs, summing to 22 s.", "Our DFT code, r²SCAN relaxation, 2 runs (10 atoms): 16 s (32 k-points, 8 steps) and 18 s (45 k-points, 9 steps) on 4 vCPUs (Intel Xeon).", "Our DFT code, r²SCAN relaxation (10 atoms, 180 k-points, 2 steps): 7 s on 16 vCPUs (Intel Xeon).", "Our DFT code, r²SCAN single point with band energies, 5 runs (10 atoms, 45 k-points): from 8 s (bands at 17 k-points) to 14 s (bands at 34 k-points) on 4 vCPUs (Intel Xeon), summing to 62 s.", "Our DFT code, r²SCAN+SOC single point with band energies, 2 runs (10 atoms, 32 k-points): 9 s (bands at 12 k-points) and 9 s (with a search for the band edges over many further k-points) on 16 vCPUs (Intel Xeon).", "Together these used 15 vCPU-minutes."]}}